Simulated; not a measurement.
{"material": "amorphous As₃₉Ge₃₀Se₃₁", "family": "selector and phase-change alloys", "design": {"base": "Se", "second": "As", "second_percent": 39, "third": "Ge", "third_percent": 30, "fourth": null, "fourth_percent": 0}, "nominal_atomic_percent": {"As": 39.0, "Ge": 30.0, "Se": 31.0}, "method": "A learned potential (a NEP) cooled 6 melts of about 100 atoms (starting temperature 1200 K) at 0.7 K/ps, under 0.3 GPa, and another, PET-MAD, annealed them. r²SCAN+rVV10 then relaxed each glass's atoms and volume at 0 K. The melts were cooled under a load, which was chosen to bring six trial glasses near their measured densities. So fast a quench leaves more disorder than a real glass has, and the composition may really crystallise or unmix. VASP then calculated the cells in r²SCAN+rVV10 at one k-point, without spin. A cell counts as relaxed if no force is over 0.15 eV/Å. A learned potential proposes how the ions follow a strain or a field, and directions in which it slides are pinned. That can leave one cell's modulus a fifth too high. The moduli are Voigt's averages, an upper bound. Neighbours are counted within 0.4 Å of the sum of their covalent radii but not across four-membered rings, and their means are over the atoms. The mean bond length averages each kind of bond's median. The formation energy is from the elements' crystals and molecules, whose runs had their own cutoff and k-meshes, with no correction. The electrons' responses are plain r²SCAN's. The spectrum is of independent electrons on a finer mesh, with the empty bands raised by HSE06's shift. Tauc's line is fitted where α is 100,000 to 400,000 per cm. The index is at 1550 nm, from that spectrum alone. The index leaves out the defects' absorption, below the Tauc gap or under 0.25 eV in r²SCAN. A nearly gapless cell's index can be a fifth from the others'.", "check_against_measurements": {"summary": "Against measurements on chalcogenide films and glasses, this method's mean error, and its root-mean-square error in a change, were: density 3% low and 4% (32 cases, and 1 with no value); Young's modulus 14% low and 20% (32 cases); index 7% high and 11% (18 cases); dielectric constant κ 4% high and 24% (8 cases, and 2 with no value); Tauc gap 22% low and 29% (27 cases). Over amorphous materials of all sorts, they were 1% high and 2% for 50 bond lengths, and 1% high and 13% for 53 coordination numbers. Between like materials the Tauc gap did no better than predicting no change. There were too few cases to judge dielectric constant κ. No formation energy or thermal conductivity was compared.", "properties": {"density": {"bar": "met", "least_change_taken_as_resolved": "10%"}, "Young's modulus": {"bar": "missed, with an error in a change of 20%, against a bar of 13% and 44% for predicting no change", "least_change_taken_as_resolved": "22%"}, "refractive index": {"bar": "missed, with an error in a change of 11%, against a bar of 3.5% and 22% for predicting no change", "least_change_taken_as_resolved": "13%"}, "mean bond length": {"bar": "missed, with an error in a change of 2.7% among films, against a bar of 2% and 22% for predicting no change", "least_change_taken_as_resolved": "4%"}, "mean coordination number": {"bar": "missed, with an error in a change of 13% (15% among films), against a bar of 10% and 69% for predicting no change", "least_change_taken_as_resolved": "17%"}}, "failed": {"Tauc gap, between like materials": "an error in a change of 29%, against a bar of 9% and 24% for predicting no change"}}, "remarks": ["Tauc's line is fitted to the cells' mean r²SCAN spectrum of independent electrons, raised by that much, where α is 100,000 to 400,000 cm⁻¹."], "density_g_per_cm3": {"mean": 4.684, "standard_error": 0.035, "cells": 6}, "youngs_modulus_gpa": {"mean": 29.13, "standard_error": 1.586, "cells": 6}, "refractive_index": {"mean": 3.629, "standard_error": 0.05, "cells": 4}, "static_dielectric_constant": {"mean": 15.466, "standard_error": 0.68, "cells": 3}, "tauc_gap_ev": {"mean": 0.864, "standard_error": 0.03, "cells": 4}, "mean_coordination": {"mean": 2.993, "standard_error": 0.011, "cells": 6}, "mean_bond_length_angstrom": {"mean": 2.453, "standard_error": 0.002, "cells": 6}, "formation_energy_ev_per_atom": {"mean": -0.024, "standard_error": 0.002, "cells": 6}, "reuss_lower_bound_on_youngs_modulus_gpa": 26.234, "neighbours": {"As": {"As": {"number": 1.632, "median_distance_angstrom": 2.49}, "Ge": {"number": 1.167, "median_distance_angstrom": 2.483}, "Se": {"number": 0.269, "median_distance_angstrom": 2.43}}, "Ge": {"As": {"number": 1.517, "median_distance_angstrom": 2.483}, "Ge": {"number": 0.511, "median_distance_angstrom": 2.518}, "Se": {"number": 1.806, "median_distance_angstrom": 2.401}}, "Se": {"As": {"number": 0.339, "median_distance_angstrom": 2.43}, "Ge": {"number": 1.747, "median_distance_angstrom": 2.401}}}, "spectrum": {"note": "Near and below the gap it includes the defect states that so fast a quench leaves.", "photon_energy_ev": [0.4, 0.9, 1.4, 1.9, 2.4, 2.9, 3.4, 3.9], "epsilon_2": [0.0, 2.187, 3.804, 5.741, 7.903, 9.485, 10.927, 12.016]}, "notes_on_the_results": {"remarks": ["Cell 2 gave no ions' response. The learned potential, which proposes the ions' moves, kept sliding into other minima.", "HSE06's highest filled and lowest empty levels at Γ, which may be a defect's, lie 0.92, 0.91, 0.68, 0.76 eV apart in the cells. It puts the six levels on each side of the gap 0.36 eV further apart, on average, than r²SCAN does.", "The cells' own indices are 3.557, 3.557, 3.632, 3.765, and those cells' mean density is 4.678 g/cm³."]}, "run_times": ["melt and quench on a learned NEP in LAMMPS, and an anneal on PET-MAD-S 1.6, 6 runs (97 to 103 atoms): 809 to 1,184 s each on 4 vCPUs (AMD EPYC, Intel Xeon).", "r²SCAN+rVV10 relaxation in VASP, 6 runs (97 to 103 atoms): 325 to 672 s each on 16 vCPUs (AMD EPYC, Intel Xeon).", "r²SCAN response to a field in VASP, 4 runs (97 to 103 atoms): 1,363 to 2,671 s each on 16 vCPUs (AMD EPYC, Intel Xeon).", "r²SCAN+rVV10 force constants in VASP, 3 runs (97 to 103 atoms): 540 to 749 s each on 16 vCPUs (AMD EPYC).", "r²SCAN+rVV10 elastic constants in VASP, 6 runs (97 to 103 atoms): 839 to 2,126 s each on 16 vCPUs (AMD EPYC, Intel Xeon).", "HSE06 levels in VASP, 4 runs (97 to 103 atoms): 218 to 288 s each on 16 vCPUs (AMD EPYC, Intel Xeon).", "r²SCAN optical spectrum in VASP, 4 runs (97 to 103 atoms): 335 to 767 s each on 16 vCPUs (AMD EPYC, Intel Xeon).", "r²SCAN+rVV10 force constants in VASP, with no result: 363 s on 16 vCPUs (AMD EPYC)."]}